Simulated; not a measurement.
{"step": "Rh(C2H4)2(Cp)* + H* → Rh(C2H4)2* + CpH*", "abbreviations": {"CpH": "cyclopentadiene, C5H6", "Cp": "cyclopentadienyl, C5H5"}, "face": "MnP-type RhSi(011)", "about": "Part of a network of reactions for the thermal atomic layer deposition of RhSi on itself. The slab was cut from the crystal at rev-vdW-DF2's lattice (a = 5.570, b = 3.107, c = 6.393 Å), and is 7.0 Å thick, with its lowest 50% of atoms held and Si outermost. In rev-vdW-DF2 it had the lowest surface energy of 38 endings of 9 low-index faces that aren't polar, each in its smallest cell, at chemical potentials midway between those of the film's equilibria with its two neighbouring solids. In rev-vdW-DF2's tests of this slab with Cl, CO and an adatom, a finer k-mesh than the energies' moved an energy of adsorption by up to 0.02 eV (1.2%), and more held layers by 0.05 eV (3.8%), where the percentages are of those energies' mean size. The film is taken to be this form of the crystal, though it may grow in another, or be amorphous.", "method": "Plane-wave PAW DFT in our DFT code. rev-vdW-DF2 made the structures and vibrations, from starts that learned potentials proposed, and r²SCAN+rVV10, optB88-vdW and RPBE are single points on those structures. optB88-vdW is close kin to rev-vdW-DF2, so their agreement shows little, and RPBE has no dispersion, so it binds large fragments too weakly. A star marks what is adsorbed. Each fragment is alone in its cell on a clean face, where a film that grows is crowded and rough. Energies are electronic, with no zero-point energy unless they say so. The slab is Rh48Si48, with its lowest 48 atoms held, in a cell of 1.58 nm² by 27.5 Å, with a dipole correction. Its k-mesh is 2×2 shifted for structures and 2×2 shifted for energies, which are extrapolated from a Gaussian smearing of 0.2 eV. Each energy had a search for lower electronic states. rev-vdW-DF2's also tested for a magnet, and the other methods have spin only where it found one. Wavenumbers are with the slab held still, so by the reduced mass the stretch of a bond to one of its atoms is too low, by up to about half where that atom is much the lighter. Reactants and products are each at their lowest found, and apart, from runs that aren't among those timed here. For a metal complex that any cycle doses, a whole silane, H2, O2, O3 and N2O, that is only among the forms in which it lands from the gas. Atoms count as bonded within 1.22 times the sum of their covalent radii plus 0.1 Å, and hollows of different stacking aren't told apart.", "search": "The learned potential PET-MAD began 64 scans, and refined the lowest. Another learned potential climbed from 32 copies of the lowest tops. DFT tried 3 of the lowest paths, and a lower one may exist. Moves between sites and conformers are taken to be faster than the step. One calculator jumped between all these structures, which is the likely cause of any warning on its trajectory's energy.", "known_errors": ["Against 15 barriers of small molecules on Ru, Rh, Ir and NiAl, derived from measurements (three are those of functionals that match molecular beams, one of them RPBE), the mean absolute error was 0.41 eV (46% of the mean size) in rev-vdW-DF2, 0.50 (55%) in r²SCAN+rVV10, 0.35 (39%) in optB88-vdW and 0.16 (18%) in RPBE. On average rev-vdW-DF2 put the 7 from the gas 0.56 eV (77%) too low, the 5 splittings on the surface 0.29 eV (31%) too low and the 3 recombinations 0.28 eV (22%) too high. In rev-vdW-DF2, 29 differences between them of over 0.2 eV (0.87 on average) were 58% off, and 86% had the right sign. So rev-vdW-DF2 missed our pass mark (0.2 eV and 25%, with differences under 50% off and 85% right in sign). RPBE met it. Trends between faces are barely tested. No measured case had a halogen, a precursor or a large ligand, or was on Mo or a silicide.", "In all 26 whole reactions that were checked against tabulated enthalpies (of metal halides, carbonyls and RuO₄), all four methods put the way from the gaseous precursor to the film too far uphill, by a mean 1.6 to 1.9 eV a molecule (47% to 57% of the mean size). Their spread doesn't show this error, and how it's shared among the steps is unknown.", "A random 162 steps were searched again on PET-MAD alone, about three times as hard and from another seed. In rev-vdW-DF2 its top was over 0.1 eV lower (about 14% of a typical barrier) in 24, and that much higher in 11. Only 10 of the lower ones were converged saddles that lead to the products, and those were at most 0.5 eV lower.", "As a test of the program alone, VASP made r²SCAN+rVV10 single points on the same structures for 1099 steps of smaller fragments without spin. Its barriers differed from our DFT code's by a mean 0.004 eV (0.6% of their mean size), and by at most 0.03."], "outcome": "The top is a saddle that was converged on DFT's forces, with a negative curvature along its mode. DFT relaxations from its two sides gave the structures before and after it. Those could stop at 0.05 eV/Å, so either may be a shelf and no true minimum. It's the highest point of a path of several stages, not all of which DFT followed.", "top_above_the_reactants_eV": {"rev-vdW-DF2": 0.93, "r²SCAN+rVV10": 1.12, "optB88-vdW": 0.91, "RPBE": 1.27, "range": "0.36 eV, 34% of their mean size (0.21 eV without RPBE)"}, "reaction_energy_eV": {"rev-vdW-DF2": -2.18, "r²SCAN+rVV10": -2.3, "optB88-vdW": -2.07, "RPBE": -1.59, "range": "0.71 eV, 35% of their mean size (0.23 eV without RPBE)", "signs": "agree"}, "rates": {"about": "By transition-state theory, at kT/h over the highest in free energy of the top and the two sides, with no tunnelling, diffusion or count of equivalent paths. Where two fragments meet, a constant is per site, and is to be multiplied by both coverages. The adsorbate's atoms vibrate harmonically on a rigid slab, with imaginary modes and those under 50 cm⁻¹ raised to that, which understates the entropy of what is loosely bound.", "°C": [200, 300, 400], "forward": {"rev-vdW-DF2_zero_point_change_to_the_top_eV": -0.19, "rev-vdW-DF2_prefactor_over_the_top_at_300_°C_per_s": "2.3e+13", "log10_rate_constant_per_s": {"rev-vdW-DF2": [5.3, 6.8, 7.9], "r²SCAN+rVV10": [3.3, 5.1, 6.5], "optB88-vdW": [5.5, 7.0, 8.0], "RPBE": [1.7, 3.8, 5.4], "range": [3.8, 3.2, 2.6], "range_without_RPBE": [2.2, 1.9, 1.5]}}, "backward": {"rev-vdW-DF2_zero_point_change_to_the_top_eV": -0.26, "rev-vdW-DF2_prefactor_over_the_top_at_300_°C_per_s": "4.7e+14", "log10_rate_constant_per_s": {"rev-vdW-DF2": [-15.9, -10.4, -6.6], "r²SCAN+rVV10": [-19.2, -13.2, -8.9], "optB88-vdW": [-14.5, -9.2, -5.6], "RPBE": [-13.2, -8.2, -4.6], "range": [6.0, 5.0, 4.3], "range_without_RPBE": [4.7, 4.0, 3.3]}}}, "in_rev-vdW-DF2": {"apart": {"Rh(C2H4)2(Cp)*": "Rh to 1 Si", "H*": "H to 1 Si", "Rh(C2H4)2*": "Rh to 4 Rh and 2 Si", "CpH*": "C to 1 Rh (×2); C to 1 Si (×2)"}, "along_the_path": {"before": {"eV_against_the_top_on_the_structures_mesh": -0.95, "parting_Rh1–C14_Å": 2.38, "forming_C22–H24_Å": 3.25, "bonded": "Rh to 2 Rh and 2 Si; H to 2 Rh"}, "top": {"eV_against_the_top_on_the_structures_mesh": 0.0, "parting_Rh1–C14_Å": 2.31, "forming_C22–H24_Å": 1.76, "bonded": "Rh to 1 Rh and 1 Si; H to 1 Rh"}, "after": {"eV_against_the_top_on_the_structures_mesh": -1.65, "parting_Rh1–C14_Å": 3.46, "forming_C22–H24_Å": 1.11, "bonded": "Rh to 2 Rh and 2 Si"}}, "at_the_top": {"bonds_to_the_slab_Å": {"Rh1–Si(s)": [2.23], "Rh1–Rh(s)": [3.08], "H24–Rh(s)": [1.8]}, "own_bonds_Å": {"Rh1–C2": 2.23, "Rh1–C5": 2.18, "C2–C5": 1.4, "Rh1–C8": 2.16, "Rh1–C11": 2.19, "C8–C11": 1.41, "Rh1–C14": 2.31, "Rh1–C16": 2.53, "C14–C16": 1.42, "C16–C18": 1.43, "C18–C20": 1.39, "C14–C22": 1.47, "C20–C22": 1.43}, "bader_charge_e": -0.56, "bader_charges_e": {"Rh1": -0.04, "C2": -0.13, "C5": -0.09, "C8": -0.09, "C11": -0.14, "C14": -0.11, "C16": -0.09, "C18": -0.03, "C20": -0.04, "C22": -0.09}, "work_function_eV": {"clean": 4.84, "with_it": 4.64}, "d_band_centre_of_the_bonded_atoms_when_clean_eV": -2.07, "largest_move_of_a_slab_atom_Å": 0.31, "wavenumbers_cm-1": "867i 38 49 58 87 91 116 119 128 138 145 166 180 207 242 262 321 360 425 475 557 561 634 648 657 714 731 772 780 793 800 805 873 878 884 891 893 909 926 947 963 1004 1038 1048 1055 1100 1160 1186 1201 1220 1241 1281 1330 1382 1393 1414 1441 1466 1490 2899 3000 3008 3012 3037 3071 3077 3087 3088 3100 3100 3112 3125", "structure_Å": "Rh1 0.00 0.00 2.34; C2 1.35 -1.68 2.94; H3 0.87 -2.23 3.76; H4 1.67 -2.28 2.09; C5 1.95 -0.44 3.20; H6 2.76 -0.08 2.56; H7 1.94 -0.02 4.21; C8 0.19 2.05 2.98; H9 1.02 2.58 2.49; H10 0.25 2.02 4.07; C11 -1.04 1.93 2.32; H12 -1.14 2.34 1.31; H13 -1.98 1.84 2.87; C14 -1.70 -1.44 2.94; H15 -1.25 -2.41 2.76; C16 -1.62 -0.71 4.15; H17 -0.89 -0.87 4.94; C18 -2.79 0.10 4.26; H19 -3.01 0.77 5.09; C20 -3.59 -0.10 3.14; H21 -4.54 0.40 2.94; C22 -2.95 -1.03 2.28; H23 -3.48 -1.70 1.60; H24 -2.59 -0.13 0.81; Rh(s) -1.33 -0.74 -0.33; Si(s) 0.78 0.42 0.29"}}, "notes": ["Rh(C2H4)2(Cp)* is taken as it lands from the gas, with no full bond from its Rh to the slab. A form with one may be much lower, and may be the one in which it lands on another face."], "run_times": ["a search for a fragment's poses with the learned potential PET-MAD (119 atoms): 1,437 s on 16 vCPUs (AMD EPYC).", "a search for a step's saddles with the learned potential PET-MAD (120 atoms): 5,153 s on 16 vCPUs (AMD EPYC).", "rev-vdW-DF2 search for a saddle and its ends in our DFT code, with the learned potential PET-MAD choosing the steps (120 atoms): 7,605 s on 16 vCPUs (AMD EPYC).", "rev-vdW-DF2 relaxation of a slab in our DFT code (96 atoms): 34 s on 16 vCPUs (AMD EPYC).", "rev-vdW-DF2 single point on a slab in our DFT code, with a search for lower electronic states, 3 runs (96 to 120 atoms): 38 to 483 s each on 16 vCPUs (AMD EPYC).", "r²SCAN+rVV10 single point on a slab in our DFT code, with a search for lower electronic states, 2 runs (96 to 120 atoms): 172 to 191 s each on 16 vCPUs (AMD EPYC).", "optB88-vdW single point on a slab in our DFT code, with a search for lower electronic states, 2 runs (96 to 120 atoms): 39 to 73 s each on 16 vCPUs (AMD EPYC, Intel Xeon).", "RPBE single point on a slab in our DFT code, with a search for lower electronic states, 2 runs (96 to 120 atoms): 37 to 49 s each on 16 vCPUs (AMD EPYC, Intel Xeon).", "searches for saddles and their ends with a learned potential, and not DFT (120 atoms): 14 s on one shared H100.", "rev-vdW-DF2 force constants of an adsorbate by finite differences in our DFT code, 4 runs (120 atoms): 1,227 to 2,319 s each on 16 vCPUs (Intel Xeon)."]}